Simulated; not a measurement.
{"formula": "LaGaO3", "space_group": "R-3c", "property": "point defect", "of": {"defect": "Cl on O's site"}, "method": {"name": "HSE06 supercell at one k-point, with the atoms held where r²SCAN left them after a search in PBEsol, and corrected for its size", "program": "VASP 6.6.1, with our DFT code for the band gap and the permittivities, and pydefect 0.10.1 for the correction", "known_error": "Twenty donors' levels were 0.13 eV from measured ones on average, but the eight deeper than 0.1 eV were 0.3 off and the worst 1.2."}, "notes": ["Charges from +1 to −1 were calculated, in a supercell of 60 atoms whose images lie 9.5 Å apart. There, at one mean-value k-point, away from Γ, VASP relaxed nine defect structures with PBEsol, and then, with r²SCAN, the best at each charge that the defect held. A relaxation stops, often at its first step in the second functional, once it is predicted to gain under 4 meV more in the first or 8 meV in the second, and that gain is counted. One that runs out of steps may have up to 50 meV left. The size correction (after Kumagai and Oba) uses a static permittivity of 25 to 42 by axis.", "Only the nearest neighbours are listed, so longer bonds may be left out.", "The remaining notes are on the crystal's structure and ground state.", "The gap in r²SCAN is typically 20 to 30% too narrow, by our tests."], "caution": "Some of these results are doubtful; see the notes after them.", "values": {"host_band_gap_eV": 5.47, "stable_charges": [1, 0], "transition_levels": [{"charges": "+1/0", "above_valence_band_eV": 5.47, "below_conduction_band_eV": 0.0, "kind": "shallow donor"}]}, "structure": {"cell": {"a": 5.531, "c": 13.351}, "sites": [["La", "6a", 0, 0, 0.25], ["Ga", "6b", 0, 0, 0], ["O", "18e", 0.4389, 0, 0.25]], "relaxed_in": "r²SCAN", "starting_structure": "a calculated one from the Materials Project"}, "ground_state": {"method": "r²SCAN", "program": "our DFT code", "energy_above_hull_meV_per_atom": 0, "magnetic_order": "none"}, "notes_on_the_results": {"notes": ["VASP then ran HSE06 on three of the defect's structures and on the perfect cell, with the atoms held. Those are the states that were stable in r²SCAN or might become so, and the hybrid hasn't tested any other charge. The valence-band top is the perfect cell's highest level, moved by r²SCAN's step from its k-point to the true top, and the gap of 5.5 eV is HSE06's by our DFT code.", "As the Fermi level rises through the gap, the defect's charge goes from +1 to 0. (+1/0) is shallow: no deeper state of its electron was found, and a hydrogen-like model with a calculated band mass of 0.49 free-electron masses binds it by under 0.01 eV. No negative state was found to be stable in the gap (though the crossing (+1/−1) lies only 0.12 eV inside the conduction band).", "Counting from the valence-band top, the study from r²SCAN's energies, in the same gap, has (+1/0) shallow, under 0.01 eV from the conduction-band bottom by a hydrogen-like model.", "At a charge of +1, it has 2 Ga at 2.27 Å and 4 La at 2.71 to 3.15 Å, where O had 2 Ga at 1.98 Å and 4 La at 2.43 to 3.10 Å.", "At a charge of 0 at least one starting structure didn't settle, or rearranged the whole cell, and is left out. Much of the conduction-band bottom lies on La, whose 4f levels r²SCAN misplaces, so the defect's levels are less sure than usual. At a charge of −1 the extra electrons spread widely from each of the search's usual starting structures that settled in PBEsol, whose conduction band lies too low. So three distorted starting structures were relaxed again at a k-point where that band lies 0.41 eV higher. The lowest structure that kept those electrons localised was relaxed in r²SCAN at the usual k-point, and kept them there too.", "A shallow level's depth isn't the hybrid's own, since the model takes its mass and permittivity from the study in r²SCAN. HSE06 often makes so wide a gap too narrow, by a few tenths of an eV or, in the widest, by over 2 eV, so levels may lie further from one edge or both than is given, and one just inside the true gap may be missed.", "Another form of this crystal is 1 meV per atom lower, so this one may be unstable to a distortion that this supercell can't hold."]}, "run_times": {"this_property": ["Our DFT code, r²SCAN single point (10 atoms, 80 k-points): 5 s on 4 vCPUs (AMD EPYC).", "Our DFT code, HSE06 single point with band energies (10 atoms, 50 k-points, bands at 1 k-point): 29 s on 16 vCPUs (AMD EPYC).", "Our DFT code, r²SCAN single point with band energies (10 atoms, 243 k-points, bands at 4 k-points): 6 s on 4 vCPUs (AMD EPYC).", "Our DFT code, r²SCAN DFPT Γ-point phonons, permittivity and Born charges with their ground state (10 atoms, 80 k-points, further k-points of its own for the field's response): 20 s on 16 vCPUs (AMD EPYC).", "pydefect, finite-size charge corrections, 12 runs: 2 to 4 s each on 4 vCPUs, summing to 28 s.", "Its runs, timed or not, include those on the perfect crystal, and the semilocal search for the defect's structures."]}}